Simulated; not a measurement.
{"formula": "SrCaTeSe", "space_group": "R3m", "property": "phonon spectrum", "method": {"name": "harmonic phonons by finite displacements in r²SCAN+rVV10", "program": "The DFT code for the forces and phonopy 4.13 for the interpolation, with our own scripts for the force constants and sums", "known_error": "In our tests of r²SCAN on insulators without moments, the highest optical frequency at Γ, without any longitudinal shift, was typically 1.3% from the measured one (91 crystals) and the entropy at 298 K 1.2% (62), with nine in ten within about 6 and 4%, but one soft polar mode was 30% too low."}, "notes": ["The force constants are from frozen waves at 8 distinct wavevectors, on a superlattice that is at least 17 Å across.", "The LO–TO splitting is from Born charges and ε∞ found by perturbation theory with r²SCAN.", "The optical frequencies at Γ are without the shift of the longitudinal modes.", "The sums over the modes are given whether or not the crystal survives to each temperature, and leave out anharmonicity and thermal expansion.", "An instability between the calculated wavevectors could be missed, as could a weak one to a uniform strain.", "The Debye temperature is that of a Debye spectrum with the same mean frequency, and can lie far from the usual one, which rests on the sound waves.", "The dispersion's lines are in the reciprocal axes of the conventional cell, and run from Γ up to the wave that doubles the primitive cell. A point with * is interpolated, which is least sure for the lowest branches, and can make a real mode imaginary. At ζ = 0 the longitudinal modes have their shift for that direction.", "Wavevectors q are in the reciprocal axes of the conventional cell.", "The values leave out spin–orbit coupling.", "The remaining notes are on the crystal's structure and ground state.", "The gap in r²SCAN+rVV10 is typically 20 to 30% too narrow, by our tests.", "With spin–orbit coupling a gap in r²SCAN+rVV10 is usually too narrow, so it needn't be nearer the real one than the gap without."], "values": {"has_imaginary_modes": false, "highest_frequency_cm-1": 235, "optical_frequencies_at_gamma_cm-1": [101, 101, 117, 117, 132, 142, 159, 159, 211], "highest_longitudinal_frequency_at_gamma_cm-1": 235, "frequencies_at_zone_boundary_cm-1": {"q = (0, 0, 3/2)": [56, 56, 68, 68, 80, 96, 128, 128, 159, 159, 185, 235], "q = (0, 1/2, 1)": [62, 63, 89, 103, 109, 119, 120, 140, 148, 160, 167, 209], "q = (1/2, 0, 1/2)": [68, 81, 93, 93, 109, 122, 130, 140, 152, 157, 164, 196]}, "dispersion_cm-1": {"(ζ, 0, 0)": {"ζ = 0": [0, 0, 0, 101, 102, 117, 120, 132, 142, 159, 211, 219], "ζ = 3/8*": [65, 79, 87, 90, 106, 117, 130, 134, 153, 158, 170, 206], "ζ = 3/4": [48, 48, 70, 101, 111, 119, 123, 142, 146, 160, 183, 193], "ζ = 9/8*": [40, 54, 71, 75, 87, 116, 128, 128, 156, 158, 188, 222], "ζ = 3/2": [62, 63, 89, 103, 109, 119, 120, 140, 148, 160, 167, 209]}, "(ζ, ζ, 0)": {"ζ = 0": [0, 0, 0, 101, 102, 117, 120, 132, 142, 159, 211, 219], "ζ = 1/6*": [52, 71, 82, 94, 102, 115, 129, 133, 148, 161, 181, 206], "ζ = 1/4": [69, 80, 82, 106, 115, 117, 132, 134, 148, 165, 170, 190], "ζ = 1/3*": [77, 82, 86, 104, 118, 122, 133, 137, 144, 164, 176, 180], "ζ = 1/2": [62, 63, 89, 103, 109, 119, 120, 140, 148, 160, 167, 209]}, "(0, 0, ζ)": {"ζ = 0": [0, 0, 0, 101, 101, 117, 117, 133, 159, 159, 180, 235], "ζ = 3/8*": [16, 16, 23, 97, 97, 120, 120, 130, 159, 159, 181, 235], "ζ = 3/4*": [32, 32, 46, 87, 87, 120, 124, 124, 159, 159, 183, 235], "ζ = 9/8*": [47, 47, 67, 77, 77, 107, 127, 127, 159, 159, 185, 235], "ζ = 3/2": [56, 56, 68, 68, 80, 96, 128, 128, 159, 159, 185, 235]}}, "density_of_states": {"bin_width_cm-1": 20, "percent_of_modes": [0, 1, 5, 14, 12, 17, 18, 13, 11, 7, 4, 0]}, "mean_frequency_cm-1": 123, "mean_frequency_by_element_cm-1": {"Sr": 115, "Ca": 162, "Te": 97, "Se": 119}, "debye_temperature_of_the_mean_frequency_K": 236, "widest_gap_cm-1": 0, "zero_point_energy_meV_per_atom": 22.9, "vibrational_free_energy_meV_per_atom": {"50 K": 22, "100 K": 17, "200 K": -8, "298 K": -44, "600 K": -199, "1000 K": -465}, "vibrational_entropy_J_per_K_mol_atoms": {"50 K": 5.2, "100 K": 15.7, "200 K": 30.6, "298 K": 40.1, "600 K": 57.2, "1000 K": 69.9}, "isochoric_heat_capacity_J_per_K_mol_atoms": {"50 K": 10.5, "100 K": 19.1, "200 K": 23.2, "298 K": 24.1, "600 K": 24.7, "1000 K": 24.9}, "isochoric_specific_heat_at_298_K_J_per_g_K": 0.289, "mean_on_site_force_constant_N_per_m": {"Sr": 75, "Ca": 66, "Te": 80, "Se": 70}, "rms_displacement_along_one_axis_at_298_K_Å": {"Sr": 0.101, "Ca": 0.105, "Te": 0.097, "Se": 0.098}, "rms_displacement_along_one_axis_at_0_K_Å": {"Sr": 0.044, "Ca": 0.054, "Te": 0.04, "Se": 0.045}, "rms_displacement_by_axis_at_298_K_Å": {"Sr": {"c": 0.102, "perpendicular to c": 0.1}, "Ca": {"c": 0.103, "perpendicular to c": 0.106}, "Te": {"c": 0.096, "perpendicular to c": 0.098}, "Se": {"c": 0.098, "perpendicular to c": 0.098}}}, "structure": {"cell": {"a": 4.442, "c": 21.86}, "sites": [["Sr", "3a", 0, 0, 0], ["Ca", "3a", 0, 0, 0.4895], ["Te", "3a", 0, 0, 0.2401], ["Se", "3a", 0, 0, 0.7486]], "relaxed_in": "r²SCAN+rVV10", "starting_structure": "a calculated one from the Alexandria database"}, "ground_state": {"method": "r²SCAN+rVV10", "program": "dft", "energy_above_hull_meV_per_atom": 42, "magnetic_order": "none"}, "notes_on_the_results": {"notes": ["The zone's boundary is listed only where a wave doubles the cell. The softest mode there has 56% of its kinetic energy on Te and 36% on Sr, and moves the atoms mostly perpendicular to c.", "The spectrum has no gap wider than 6 cm⁻¹."]}, "run_times": {"this_property": ["r²SCAN+rVV10 single point, 9 runs (4 atoms, 256 k-points): 11 to 24 s each on 4 vCPUs (AMD EPYC), summing to 3.1 min.", "r²SCAN+rVV10 single point, 48 runs: from 10 s (8 atoms, 128 k-points) to 22 s (16 atoms, 64 k-points) on 16 vCPUs (AMD EPYC), summing to 13 min.", "r²SCAN DFPT permittivity and Born charges with their ground state (4 atoms, 108 k-points, further k-points of its own for the field's response): 37 s on 4 vCPUs (AMD EPYC).", "phonopy, phonon spectrum and thermal properties from given force constants (4 atoms): 2 s on 4 vCPUs (AMD EPYC).", "phonopy, phonon density of states from given force constants (4 atoms): 2 s on 4 vCPUs (AMD EPYC).", "phonopy, phonon dispersion from given force constants (4 atoms): 2 s on 4 vCPUs (AMD EPYC).", "Together these used 3.7 vCPU-hours."]}}